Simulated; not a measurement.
{"formula": "Zr3TiSe8", "space_group": "R-3m", "property": "spin–orbit splittings at the band edges", "method": {"name": "r²SCAN with spin–orbit coupling", "program": "dft", "known_error": "In our tests on 11 semiconductors with no atom heavier than tellurium, r²SCAN's split-off energies were typically 5% under the measured ones (in Carrier and Wei, arXiv:cond-mat/0403409), while its gaps are usually too narrow, and its spin splittings have had only one test against measurement (Sakano et al., arXiv:1205.3005)."}, "notes": ["The bands, and so the gap, were made self-consistent with spin–orbit coupling, with no atom moved.", "The crystal has an inversion, which with time reversal keeps every level twofold, so no band's spins are split."], "caution": "Some of these results are doubtful; see the notes after them.", "structure": {"cell": {"a": 7.473, "c": 18.978}, "sites": [["Zr", "9d", 0.5, 0, 0.5], ["Ti", "3b", 0, 0, 0.5], ["Se", "6c", 0, 0, 0.2503], ["Se", "18h", 0.1606, 0.8394, 0.5813]], "relaxed_in": "r²SCAN+rVV10", "starting_structure": "a calculated one from the Alexandria database"}, "values": {"r²SCAN_gap_without_the_coupling_eV": 0.24, "r²SCAN_gap_with_the_coupling_eV": 0.09, "valence_top_at": "Γ", "conduction_bottom_at": "Γ", "valence_spin_splitting_meV": 0, "valence_spin_splitting_coefficient_α_eV_Å": 0, "conduction_spin_splitting_meV": 0, "conduction_spin_splitting_coefficient_α_eV_Å": 0}, "ground_state": {"method": "r²SCAN+rVV10", "program": "dft", "energy_above_hull_meV_per_atom": 25, "magnetic_order": "none"}, "notes_on_the_results": {"notes": ["In so narrow a gap the coupling may have inverted the bands, which this calculation doesn't check.", "Without the coupling, the valence edge at Γ has three levels within 193 meV. With it, the second pair of levels there lies 116 meV lower than the first, and the third 556 meV lower. The closest fit to one threefold level has a split-off energy of 469 meV. That doesn't count as a value, since the coupling may have carried them past the other edge.", "Without the coupling, the conduction edge at Γ has three levels within 76 meV. With it, the second pair of levels there lies 72 meV higher than the first, and the third 81 meV higher. The closest fit to one threefold level has a split-off energy of 13 meV. That doesn't count as a value, since unrelated levels can fit so small an energy by chance.", "The remaining notes are on the crystal's structure and ground state.", "The crystal's relaxation began in space group C2/m with 12 atoms in the primitive cell, and ended within 0.03 Å of the higher symmetry of space group R-3m.", "In r²SCAN+rVV10, a gap as narrow as this crystal's is often half the real one, or less."]}, "run_times": {"this_property": ["r²SCAN single point, 2 runs (12 atoms): 11 s (3×3×3 k-mesh) and 26 s (5×5×5 k-mesh) on 4 vCPUs (AMD EPYC).", "r²SCAN single point with band energies (12 atoms, 72 k-points, bands at 134 k-points): 16 s on 16 vCPUs (AMD EPYC).", "r²SCAN single point with band energies (12 atoms, 72 k-points, bands at 5 k-points): 16 s on 4 vCPUs (AMD EPYC).", "r²SCAN+SOC single point with band energies (12 atoms, 48 k-points, with a search for the band edges over many further k-points): 25 s on 16 vCPUs (AMD EPYC).", "Together these used 14 vCPU-minutes."]}}